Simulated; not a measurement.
{"property": "formation energy and charge levels of a defect in a 2D semiconductor or insulator", "host": "monolayer SnS₂ (1T)", "formula": "SnS2", "defect": "Cl on a site of S beside a vacancy on a site of S in the same plane of atoms", "symbol": "Cl_S–v_S", "series": ["Atoms on a site of S, beside a vacancy on a site of S in the same plane of atoms, in monolayer SnS₂, with what is put in changing", "Monolayers with Cl on the site of an anion beside a vacancy on the site of an anion in the same plane of atoms, with the host changing"], "method": "Plane-wave PAW DFT in our DFT code, on a free-standing monolayer that repeats only in its plane, with no symmetry and no vibrations. r²SCAN+rVV10 made 60 rough relaxations in a cell of 36 sites at one k-point, from different sites, remade bonds, random moves and net spins, and from the lowest neutral shapes among 120 relaxations in a learned potential. The search had no starts from the learned potential PET-MAD. In 3,051 other cases its starts gave a neutral form over 0.1 eV (4% of a typical gap) below the other first starts' in 1.0%, and such a form of another defect in 2.4%. That test covered only neutral states. r²SCAN+rVV10 relaxed the lowest few at each charge in the main cell of 108 sites at Γ, and HSE06, which has no dispersion here, relaxed the lowest few of those, and each charge's shape at the next. r²SCAN+rVV10 also tried HSE06's lowest. rev-vdW-DF2 relaxed only r²SCAN+rVV10's lowest, or failing that HSE06's. Each of these three functionals has its own lattice, which is held. Forces were brought under 0.025 eV/Å. The charges from −2 to +2 were tried. The screened hybrid is a single point on HSE06's structure. It is r²SCAN with a share of exact exchange that follows the sheet's calculated screening, from 13% at short range to 100% at long range. Spin–orbit coupling is only in the values that name it, which are single points with any moment along the normal. Each listed charge's lowest state in the main cell was tested by our DFT code's search for lower electronic states. A charged cell is corrected to a lone defect by our own form of the dielectric-slab correction (after Komsa and others, Phys. Rev. X 4, 031044), with r²SCAN+rVV10's static polarisabilities and the far atoms' potentials.", "lab_check_and_known_error": "This kind missed its lab check for levels, sites and ionisation energies, and passed it for the type of doping. The levels were measured by tunnelling in Mo and W dichalcogenides on substrates, while these sheets are free, and are themselves uncertain by 0.1 to 0.35 eV. With spin–orbit shifts added, HSE06's one-electron levels missed 21 measured depths by 0.30 eV on average (14% of the gap, against a mark of 10%), mostly by being shallower, and ordered 87% of clearly different pairs rightly. Its charge transition levels missed 12 by 0.29 eV (15%), the screened hybrid's by 0.27 (14%), and both ordered only 55% rightly. HSE06 had the measured type of doping in 24 of 26 cases, and the site, shape or spin in 10 of 14, some of them measured on thicker crystals, and two hosts' ionisation energies missed by 3% on average. Before doubtful measurements were set aside those were 25 of 29, 10 of 15 and, for three hosts, 6%. No formation energy was checked against a measurement. In r²SCAN+rVV10, and mostly in Mo and W dichalcogenides, a cell about twice as large moved formation energies and levels by 0.02 eV on average (under 1% of the mean energy or gap), though a shallow carrier's can move by 0.2. In that functional VASP repeated 49 formation energies to 0.02 eV on average (0.7% of their mean size), and 99 levels to under 0.01 eV (0.3% of the gap). In 59 cases from across this kind, a search with three times the starts found an HSE06 state that was over 0.1 eV lower (4% of a typical gap) at 10 of 195 charges, by up to 0.85 eV, though at none in a Mo or W dichalcogenide.", "definitions": "A defect counts as named while its guests stay near their sites and no other atom leaves its own by most of a bond. Other defects of the same atoms, such as swaps, weren't searched in full. Charge transition levels are thermodynamic, between the lowest shapes and spins found at each charge, and include the weakly screened energy of charging a sheet in vacuum. Of the band gaps, only the screened hybrid's and G₀W₀'s have that energy too, so a level just beyond another method's edge (a negative depth) can be inside a free sheet's gap. The screened hybrid's depths can be a few tenths of an eV too large, as its gap is mostly wider than G₀W₀'s and lacks spin–orbit coupling. A substrate or a dielectric would narrow the gap, and make donors and acceptors shallower. A carrier spreads over the cell if its mean weight on the outer half of the atoms is over 60% of that on all. A charge that is only such a carrier isn't counted, and a method that doesn't hold a charge has no value for its levels. A defect that is positive at mid-gap acts as a donor, and one that is negative as an acceptor, while a neutral one may still be a deep trap. There two charges are given where a level lies within 0.1 eV, and a neutral defect's spread carrier counts as given up. The screening length is 2π times the in-plane polarisability. One-electron levels are Kohn–Sham eigenvalues above that method's valence band, aligned by the far atoms with no charge correction. They're among the ten bands on either side of the last filled one, less those that spread over the cell. Without spin or spin–orbit coupling each holds two electrons. HSE06's solid reservoirs have r²SCAN+rVV10's cells, which are scaled to its own minimum unless they hold layers, chains or molecules. In a limit that is rich in one of the host's elements, the monolayer sets the other's, and no further compound is considered. A method in which the monolayer is unstable against its elements has no such limits. Heights count from the bent sheet, and nearest atoms are in Å from the defect's middle, with z along the normal. Moments are Hirshfeld's. A small v is a vacancy.", "notes": ["In HSE06 the level to the charge -2 lies well inside the conduction band, and isn't listed.", "The charge +3 wasn't tried, and may be stable too."], "host_values": {"lattice_constants_Å": {"HSE06": [3.66], "r²SCAN+rVV10": [3.655], "rev-vdW-DF2": [3.683]}, "bonds_in_HSE06_Å": {"Sn–S": [2.56]}, "band_gap_eV": {"HSE06": 2.52, "screened hybrid": 3.58, "r²SCAN+rVV10": 1.95, "rev-vdW-DF2": 1.48, "r²SCAN+rVV10 with spin–orbit coupling": 1.96, "G₀W₀ from r²SCAN, on HSE06's structure": 3.38}, "valence_band_from_the_vacuum_eV": {"HSE06": -7.44, "screened hybrid": -8.03, "r²SCAN+rVV10": -7.11, "rev-vdW-DF2": -6.95, "r²SCAN+rVV10 with spin–orbit coupling": -7.11}, "static_screening_length_in_r²SCAN+rVV10_Å": 46.2, "carriers_trapped_by_the_perfect_sheet": {"about": "In the same cells and methods, the sheet with no defect was searched for a pair of holes or of electrons that traps itself, from joined atoms and broken bonds, and in HSE06 for a single carrier, from a few distortions. A positive depth means that they are lower trapped than in the band, and a negative one that the state is metastable. No barrier to trapping was calculated, and none of this was checked against a measurement.", "states": [{"carriers": "two holes", "structure_in_HSE06": "Of the host's atoms, these have drawn together: S–S from 3.66 to 2.11 Å. Of the host's atoms, these have drawn apart: S–Sn from 2.56 to 3.73 Å and S–Sn from 2.56 to 3.74 Å. The sheet bends by 0.2 Å across the cell.", "transition": "(+2/0)", "above_the_valence_band_eV": {"HSE06": 0.08, "screened hybrid": 0.51, "r²SCAN+rVV10": -0.37}}]}, "formation_energy_eV_per_formula_unit": {"HSE06": -1.36, "r²SCAN+rVV10": -1.38, "rev-vdW-DF2": -1.11}}, "formation_energy_when_neutral_eV": {"caution": "Some of these results are doubtful; see the notes after them.", "from Cl₂ gas and α-S": {"HSE06": 1.42, "r²SCAN+rVV10": 1.36, "rev-vdW-DF2": 0.71}, "on the two limits": "They are lower bounds, since a guest's own compounds with the host's elements may form first, which can raise them by several eV.", "Sn-rich, with Cl from Cl₂ gas": {"HSE06": 0.06, "r²SCAN+rVV10": -0.02, "rev-vdW-DF2": -0.4}, "S-rich, with Cl from Cl₂ gas": {"HSE06": 1.42, "r²SCAN+rVV10": 1.36, "rev-vdW-DF2": 0.71}, "notes_on_the_results": {"caution": ["In rev-vdW-DF2 a carrier spreads over the cell, unlike in HSE06."]}}, "energy_to_part_it_into_its_two_neutral_defects_eV": {"HSE06": 0.55, "r²SCAN+rVV10": 0.44, "rev-vdW-DF2": 0.32}, "charge_with_the_Fermi_level_at_mid_gap": {"HSE06": "+1", "screened hybrid": "+1", "r²SCAN+rVV10": "+1", "rev-vdW-DF2": "+1"}, "charges_stable_within_the_gap": {"HSE06": [2, 1, 0, -1], "screened hybrid": [2, 1, 0, -1]}, "charge_transition_levels": [{"transition": "(+2/+1)", "from_the_vacuum_eV": {"HSE06": -7.08, "screened hybrid": -7.11, "r²SCAN+rVV10": -7.07, "rev-vdW-DF2": -7.23, "r²SCAN+rVV10 with spin–orbit coupling": -7.07}, "above_the_valence_band_eV": {"HSE06": 0.36, "screened hybrid": 0.91, "r²SCAN+rVV10": 0.04, "rev-vdW-DF2": -0.28, "r²SCAN+rVV10 with spin–orbit coupling": 0.04}, "below_the_conduction_band_eV": {"HSE06": 2.16, "screened hybrid": 2.67, "r²SCAN+rVV10": 1.91, "rev-vdW-DF2": 1.77, "r²SCAN+rVV10 with spin–orbit coupling": 1.91}}, {"transition": "(+1/0)", "caution": "Some of these results are doubtful; see the notes after them.", "from_the_vacuum_eV": {"HSE06": -5.5, "screened hybrid": -5.6, "r²SCAN+rVV10": -5.61, "rev-vdW-DF2": -5.82, "r²SCAN+rVV10 with spin–orbit coupling": -5.61}, "above_the_valence_band_eV": {"HSE06": 1.94, "screened hybrid": 2.43, "r²SCAN+rVV10": 1.5, "rev-vdW-DF2": 1.12, "r²SCAN+rVV10 with spin–orbit coupling": 1.5}, "below_the_conduction_band_eV": {"HSE06": 0.59, "screened hybrid": 1.16, "r²SCAN+rVV10": 0.45, "rev-vdW-DF2": 0.36, "r²SCAN+rVV10 with spin–orbit coupling": 0.45}, "notes_on_the_results": {"caution": ["In rev-vdW-DF2 a carrier spreads over the cell, unlike in HSE06."]}}, {"transition": "(0/-1)", "caution": "Some of these results are doubtful; see the notes after them.", "from_the_vacuum_eV": {"HSE06": -5.19, "screened hybrid": -5.19, "r²SCAN+rVV10": -5.16, "rev-vdW-DF2": -5.35, "r²SCAN+rVV10 with spin–orbit coupling": -5.16}, "above_the_valence_band_eV": {"HSE06": 2.25, "screened hybrid": 2.83, "r²SCAN+rVV10": 1.95, "rev-vdW-DF2": 1.59, "r²SCAN+rVV10 with spin–orbit coupling": 1.95}, "below_the_conduction_band_eV": {"HSE06": 0.27, "screened hybrid": 0.75, "r²SCAN+rVV10": 0.0, "rev-vdW-DF2": -0.11, "r²SCAN+rVV10 with spin–orbit coupling": 0.01}, "notes_on_the_results": {"caution": ["In rev-vdW-DF2 a carrier spreads over the cell, unlike in HSE06."]}}], "agreement_of_the_methods": "HSE06, r²SCAN+rVV10 and rev-vdW-DF2 agree on the sign of the formation energy from the elements, and span 0.71 eV, or 50% of the largest. HSE06, screened hybrid, r²SCAN+rVV10 and rev-vdW-DF2 agree on its charge at mid-gap. From the vacuum, the 4 functionals' (+2/+1) levels span 0.16 eV, or 6% of HSE06's gap. From the vacuum, the 4 functionals' (+1/0) levels span 0.32 eV, or 13% of HSE06's gap. From the vacuum, the 4 functionals' (0/-1) levels span 0.19 eV, or 8% of HSE06's gap.", "states": [{"charge": 2, "method": "HSE06", "net_spin_μB": 1, "structure": "One Cl lies 0.15 Å outwards and 0.14 Å sideways from a site of S, with 3 Sn at 2.73 (×2) and 2.85 Å. A site of S is empty, and around it Sn–Sn is 3.81, 3.94 and 4.15 Å, against 3.66 Å in the perfect sheet. The two sites are 3.66 Å apart, in one plane of atoms. The sheet bends by 0.1 Å across the cell.", "largest_moments_μB": ["Sn 0.35", "S 0.21", "S 0.19", "S 0.11", "Cl 0.05"], "Bader_charges_e": ["Cl -0.63"], "one_electron_levels_in_the_gap_eV": {"HSE06": ["0.83: up, filled, 57% on S, 37% on Sn, 6% on Cl", "2.07: down, empty, 57% on S, 38% on Sn"], "r²SCAN+rVV10 with spin–orbit coupling": ["0.70: filled", "1.49: empty", "1.81: empty"]}, "charge_correction_eV": 2.38, "nearest_atoms": ["Cl 0.98 -1.60 1.58", "Sn -1.11 -0.50 -0.02", "Sn 0.86 -3.79 -0.04", "Sn 2.81 -0.46 -0.09", "Sn 1.10 2.75 -0.35", "Sn -3.06 2.75 -0.40", "S -0.95 -2.58 -1.37", "S 2.64 -2.60 -1.41", "S 4.51 -1.53 1.43", "S -2.80 4.64 1.25", "S 0.84 4.64 1.28", "S 2.67 -4.73 1.45", "S 0.88 0.53 -1.45", "S -4.57 1.66 1.30", "S -0.97 3.60 -1.55", "S -0.95 -4.71 1.47", "S 2.65 1.63 1.32", "S -2.90 -1.56 1.49", "S -2.87 0.54 -1.56"]}, {"charge": 1, "method": "HSE06", "net_spin_μB": 0, "structure": "One Cl lies 0.26 Å outwards and 0.37 Å sideways from a site of S, with 2 Sn at 2.64 and 2.82 Å. From it, that site's other neighbours are 1 Sn at 2.92 Å. A site of S is empty, and around it Sn–Sn is 3.72, 3.85 and 4.16 Å, against 3.66 Å in the perfect sheet. The two sites are 3.66 Å apart, in one plane of atoms. The sheet bends by 0.3 Å across the cell.", "Bader_charges_e": ["Cl -0.65"], "one_electron_levels_in_the_gap_eV": {"HSE06": ["0.59: filled, 61% on S, 34% on Sn, 5% on Cl"], "r²SCAN+rVV10 with spin–orbit coupling": ["0.58 (×2): filled"]}, "charge_correction_eV": 0.6, "nearest_atoms": ["Cl 1.09 -1.64 1.80", "Sn -1.20 -0.25 0.62", "Sn 0.73 -3.69 0.17", "Sn 2.70 -0.40 -0.14", "Sn -3.17 2.75 -0.37", "Sn 0.99 2.74 -0.43", "S -1.06 -2.35 -0.94", "S 4.43 -1.46 1.39", "S 2.62 -4.71 1.52", "S 2.51 -2.60 -1.35", "S -2.93 0.52 -1.33", "S 0.74 4.65 1.21", "S -2.90 4.68 1.24", "S 0.80 0.54 -1.45", "S -1.10 3.63 -1.58", "S -4.73 1.75 1.40", "S -1.06 -4.71 1.67", "S 2.59 1.70 1.29", "S -3.19 -1.58 1.79"]}, {"charge": 0, "method": "HSE06", "net_spin_μB": 1, "structure": "One Cl lies 0.22 Å outwards and 0.36 Å sideways from a site of S, with 2 Sn at 2.64 and 2.77 Å. From it, that site's other neighbours are 1 Sn at 3.00 Å. A site of S is empty, and around it Sn–Sn is 3.40, 3.86 and 3.99 Å, against 3.66 Å in the perfect sheet. The two sites are 3.66 Å apart, in one plane of atoms. The sheet bends by 0.3 Å across the cell.", "largest_moments_μB": ["Sn 0.29", "S 0.16", "S 0.14", "S 0.13", "S 0.10"], "Bader_charges_e": ["Cl -0.65"], "one_electron_levels_in_the_gap_eV": {"HSE06": ["0.70: up, filled, 62% on S, 34% on Sn", "1.58: up, filled, 62% on S, 38% on Sn", "0.10: down, filled, 92% on S, 8% on Sn", "0.77: down, filled, 61% on S, 35% on Sn"], "r²SCAN+rVV10 with spin–orbit coupling": ["0.65: filled", "0.71: filled", "1.45: filled"]}, "nearest_atoms": ["Cl 1.09 -1.63 1.68", "Sn -1.25 -0.24 0.41", "Sn 0.72 -3.69 0.07", "Sn -3.00 2.64 -0.05", "Sn 2.67 -0.39 -0.22", "Sn 0.96 2.78 -0.52", "S -1.07 -2.42 -1.09", "S 4.41 -1.45 1.33", "S 2.60 -4.70 1.45", "S 2.51 -2.60 -1.43", "S 0.78 4.65 1.21", "S 2.54 1.69 1.21", "S -1.06 -4.71 1.60", "S -3.04 0.43 -1.41", "S 0.80 0.56 -1.57", "S -2.87 4.86 1.41", "S -1.06 3.73 -1.62", "S -4.84 1.62 1.54", "S -3.16 -1.61 1.71"], "next_states_found": [{"higher_by_eV": {"HSE06": 0.18}, "net_spin_μB": 1, "structure": "One Cl lies 0.26 Å outwards and 0.36 Å sideways from a site of S, with 2 Sn at 2.63 and 2.83 Å. From it, that site's other neighbours are 1 Sn at 2.94 Å. A site of S is empty, and around it Sn–Sn is 3.69, 3.83 and 4.14 Å, against 3.66 Å in the perfect sheet. The two sites are 3.66 Å apart, in one plane of atoms. The sheet bends by 0.3 Å across the cell."}]}, {"charge": -1, "method": "HSE06", "net_spin_μB": 0, "structure": "One Cl lies 0.21 Å outwards and 0.40 Å sideways from a site of S, with 2 Sn at 2.62 and 2.76 Å. From it, that site's other neighbours are 1 Sn at 3.07 Å. A site of S is empty, and around it Sn–Sn is 3.25 and 3.90 (×2) Å, against 3.66 Å in the perfect sheet. The two sites are 3.66 Å apart, in one plane of atoms. The sheet bends by 0.3 Å across the cell.", "Bader_charges_e": ["Cl -0.65"], "one_electron_levels_in_the_gap_eV": {"HSE06": ["0.11: filled, 91% on S, 8% on Sn", "0.23: filled, 91% on S, 9% on Sn", "0.85: filled, 64% on S, 33% on Sn", "1.44: filled, 61% on S, 37% on Sn"], "r²SCAN+rVV10 with spin–orbit coupling": ["0.11 (×2): filled", "0.24 (×2): filled", "0.79 (×2): filled", "1.38 (×2): filled"]}, "charge_correction_eV": 0.57, "nearest_atoms": ["Cl 1.11 -1.65 1.63", "Sn -1.30 -0.26 0.33", "Sn -2.87 2.58 0.38", "Sn 0.69 -3.69 0.03", "Sn 2.63 -0.37 -0.28", "Sn 0.91 2.83 -0.56", "S 4.38 -1.43 1.27", "S -1.11 -2.47 -1.15", "S 2.58 -4.68 1.40", "S 2.49 -2.58 -1.49", "S 0.79 4.68 1.23", "S 2.50 1.71 1.17", "S -1.07 -4.71 1.57", "S -3.12 0.42 -1.36", "S 0.79 0.61 -1.63", "S -1.06 3.82 -1.61", "S -2.86 5.10 1.60", "S -3.17 -1.64 1.73", "S -4.99 1.53 1.72"]}], "run_times": ["r²SCAN+rVV10 single point in our DFT code (36 atoms): 12 s on 4 vCPUs (AMD EPYC).", "r²SCAN+rVV10 rough relaxations of the search, up to eight in turn, in our DFT code, 12 runs (35 atoms): 72 to 695 s each on 4 vCPUs (AMD EPYC 9755).", "relaxations with a learned potential, and not DFT (35 atoms): 6 s on one shared H100.", "r²SCAN+rVV10 single point in our DFT code, 7 runs (107 to 108 atoms): 27 to 146 s each on 16 vCPUs (AMD EPYC, AMD EPYC 9755, Intel Xeon Platinum 8375C).", "r²SCAN+rVV10 relaxation in our DFT code, 9 runs (107 atoms): 136 to 418 s each on 16 vCPUs (AMD EPYC 9755, Intel Xeon Platinum 8259CL, Intel Xeon Platinum 8488C).", "HSE06 single point in our DFT code (108 atoms): 14 s on one H100.", "HSE06 relaxation in our DFT code, 14 runs (107 atoms): 14 to 29 s each on one H100.", "HSE06 search for a lower electronic state in our DFT code, 5 runs (107 atoms): 26 to 55 s each on one H100.", "r²SCAN+rVV10 search for a lower electronic state in our DFT code, 5 runs (107 atoms): 172 to 326 s each on 16 vCPUs (AMD EPYC 9755, Intel Xeon 6975P-C, Intel Xeon Platinum 8488C).", "screened hybrid single point in our DFT code (108 atoms): 26 s on one H200.", "screened hybrid single point with a search for a lower electronic state in our DFT code, 5 runs (107 atoms): 33 to 101 s each on one H100.", "rev-vdW-DF2 single point in our DFT code (108 atoms): 23 s on 16 vCPUs (AMD EPYC).", "rev-vdW-DF2 relaxation with a search for a lower electronic state in our DFT code, 5 runs (107 atoms): 96 to 433 s each on 16 vCPUs (AMD EPYC 9755).", "r²SCAN+rVV10 spin–orbit single point in our DFT code (108 atoms): 13 s on one H200.", "r²SCAN+rVV10 spin–orbit single point with a search for a lower electronic state in our DFT code, 5 runs (107 atoms): 12 to 28 s each on one H100."]}